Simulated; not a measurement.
{"formula": "Rb2GdTmO4", "space_group": "P-3m1", "property": "magnetic ground state among collinear orders", "method": {"name": "r²SCAN", "program": "our DFT code", "known_error": "On compounds whose moments are Gd's in our tests, it told rightly whether a magnet has a net moment or is an antiferromagnet in 74 of 88, and gave a net moment to 14 of the 68 antiferromagnets. Its competing phases and elements may have used any of our builds. Put on one zero, their energies agreed within 0.13 meV per atom in nine of ten, but about one magnetic run in fifty ended in another state."}, "notes": ["The moments are spins alone, and a site's is that within a sphere whose radius is about 0.4 of its atom's shortest bond.", "Tm is calculated as trivalent, with its 4f electrons held in the core, so their moment and levels are left out. Its PAW file is pslibrary's, regenerated with an added f projector that was set by agreement with VASP.", "Tm's empty 4f level may really lie below the conduction band, and narrow the gap.", "The gap in r²SCAN is usually too narrow, unless a real 4f level lies inside it.", "The nearest spins form triangles, whose three spins can't all be opposed. So a non-collinear order, which this search leaves out, may be lower."], "caution": "Some of these results are doubtful; see the notes after them.", "structure": {"cell": {"a": 3.474, "c": 13.003}, "sites": [["Rb", "2d", "1/3", "2/3", 0.2529], ["Gd", "1a", 0, 0, 0], ["Tm", "1b", 0, 0, 0.5], ["O", "2d", "1/3", "2/3", 0.5848], ["O", "2d", "1/3", "2/3", 0.9086]], "relaxed_in": "r²SCAN", "starting_structure": "a calculated one from the Open Quantum Materials Database"}, "values": {"magnetic_order_without_the_4f_moments_of_Tm": "antiferromagnetic", "kind_of_order_is_decided_in_this_method": true, "net_moment_without_the_4f_moments_of_Tm_μB_per_formula_unit": 0.0, "site_moments_without_the_4f_moments_of_Tm_μB": {"Gd": [6.86, -6.86]}, "list_of_orders": [{"order": "the ground state's order (spins opposed in 2/3 of the Gd–Gd pairs at 3.47 Å, 2/3 at 6.02 Å and none at 13.00 Å)", "energy_meV_per_magnetic_atom": -4.5}, {"order": "spins opposed in 2/3 of the Gd–Gd pairs at 3.47 Å, 2/3 at 6.02 Å and all at 13.00 Å", "energy_meV_per_magnetic_atom": -4.5}, {"order": "spins opposed in 2/3 of the Gd–Gd pairs at 3.47 Å, 1/3 at 6.02 Å and none at 13.00 Å", "energy_meV_per_magnetic_atom": -4.4}, {"order": "spins opposed in 1/3 of the Gd–Gd pairs at 3.47 Å, 2/3 at 6.02 Å and none at 13.00 Å", "energy_meV_per_magnetic_atom": -2.3}, {"order": "parallel spins", "energy_meV_per_magnetic_atom": 0}]}, "ground_state": {"method": "r²SCAN", "program": "our DFT code", "energy_above_hull_meV_per_atom": 7}, "notes_on_the_results": {"notes": ["By their coarse meshes of k-points, the list's energies can be several meV off.", "Spins are opposed in 2/3 of the Gd–Gd pairs at 3.47 Å. The spins form alternating (100) layers, 3.0 Å apart.", "This is the lowest state found from six collinear starts. The list's distances and energies, per Gd, are from rougher runs with fewer k-points, on the structure relaxed from parallel spins. With the full k-points, and relaxed only where that promised a gain, this state lies 4.5 meV per Gd below parallel spins. Relaxing this order promised next to no gain, so its structure is the one to which the parallel start relaxed. The list leaves out further states, from 0.0 up."]}}